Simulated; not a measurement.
{"formula": "CaMgZnF6", "space_group": "P-31c", "property": "effective masses", "method": {"name": "r²SCAN without spin–orbit coupling or phonons, as the bare bands' conductivity masses, averaged over each edge's carriers at 300 K", "program": "The DFT code and BoltzTraP2 26.3.1", "known_error": "We have no test on bands as narrow as its holes', whose masses depend strongly on the functional, and whose real carriers often hop as small polarons, while in our tests the electrons' masses of 12 semiconductors were 8% off HSE06's."}, "notes": ["A carrier's mass is the harmonic mean over directions.", "The distance to the next band is the least at one k-point, among the states within 0.1 eV of the edge.", "Coordinates of k are in the reciprocal axes of the conventional cell.", "The remaining notes are on the crystal's structure and ground state.", "The gap of a halide in r²SCAN is typically 25 to 35% too narrow, by our tests."], "caution": "Some of these results are doubtful; see the notes after them.", "values": {"electron_mass_mₑ": 0.57, "electron_masses_by_direction_mₑ": {"in the ab plane": 0.56, "along c": 0.6}, "electron_density_of_states_mass_mₑ": 0.57, "effective_density_of_conduction_states_at_300_K_per_cm3": 1.1e+19, "conduction_bottom_at": "Γ", "distance_to_the_next_conduction_band_eV": 1.26, "hole_mass_mₑ": 20, "hole_masses_by_direction_mₑ": {"in the ab plane": 17, "along c": 35}, "hole_density_of_states_mass_mₑ": 21, "effective_density_of_valence_states_at_300_K_per_cm3": 2.4e+21, "valence_top_at": "near k = (0.66, −0.33, 0.49)", "distance_to_the_next_valence_band_eV": 0.0}, "structure": {"cell": {"a": 5.21, "c": 9.728}, "sites": [["Ca", "2b", 0, 0, 0], ["Mg", "2c", "1/3", "2/3", 0.25], ["Zn", "2d", "2/3", "1/3", 0.25], ["F", "12i", 0.0066, 0.3568, 0.1385]], "relaxed_in": "r²SCAN", "starting_structure": "a calculated one from the Alexandria database"}, "ground_state": {"method": "r²SCAN", "program": "dft", "energy_above_hull_meV_per_atom": 21, "magnetic_order": "none"}, "notes_on_the_results": {"notes": ["A check of the slopes at some points suggests that the interpolation makes the holes about 12% too heavy."]}, "run_times": {"this_property": ["r²SCAN single point with band energies, 3 runs (18 atoms, 48 k-points): from 7 s (bands at 1 k-point) to 21 s (bands at 40 k-points) on 4 vCPUs (AMD EPYC), summing to 39 s.", "r²SCAN single point with band energies, 3 runs (18 atoms, 48 k-points): from 9 s (bands at 72 k-points) to 25 s (bands at 320 k-points) on 16 vCPUs (AMD EPYC), summing to 48 s.", "BoltzTraP2, band interpolation and Boltzmann transport (18 atoms, 5 bands, 105 irreducible k-points): 5 s on 4 vCPUs (AMD EPYC).", "Together these used 16 vCPU-minutes."]}}